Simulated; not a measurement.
{"formula": "CsLiAgCl3", "space_group": "Cmcm", "property": "electric field gradients and quadrupole couplings", "method": {"name": "r²SCAN+rVV10", "program": "dft", "known_error": "In our tests on 74 crystals, 83 quadrupole couplings of various elements lay typically 10% from the measured ones, and within 25% four times in five, though small ones can be far off."}, "notes": ["The gradients are for atoms at rest. Vzz is the tensor's principal value of largest size. A coupling is the size of eQVzz/h, for the isotope's tabulated quadrupole moment Q (Stone, IAEA, INDC(NDS)-0833, 2021). A site's number counts its element's sites in the structure's order.", "The remaining notes are on the crystal's structure and ground state.", "r²SCAN+rVV10 puts Cu's and Ag's filled d levels too high, so such a compound's gap is typically 1 to 2 eV too narrow, and can close."], "structure": {"cell": {"a": 7.068, "b": 12.524, "c": 7.02}, "sites": [["Cs", "4c", 0, 0.2396, 0.25], ["Li", "4c", 0, 0.5486, 0.25], ["Ag", "4c", 0, 0.9375, 0.25], ["Cl", "4c", 0, 0.734, 0.25], ["Cl", "8e", 0.2631, 0, 0]], "relaxed_in": "r²SCAN+rVV10", "starting_structure": "a calculated one from the Alexandria database"}, "values": {"sites": {"Cs": {"Vzz_1e21_V_per_m2": 6.23, "asymmetry": 0.01, "isotope": "133Cs", "quadrupole_coupling_size_MHz": 0.517, "highest_NQR_line_MHz": 0.111}, "Li": {"Vzz_1e21_V_per_m2": 0.044, "asymmetry": 0.26, "isotope": "7Li", "quadrupole_coupling_size_MHz": 0.043, "highest_NQR_line_MHz": 0.022}, "Ag": {"Vzz_1e21_V_per_m2": 2.05, "asymmetry": 0.61}, "Cl1": {"Vzz_1e21_V_per_m2": 6.58, "asymmetry": 0.01, "Vzz_axis": "along b (along its bonds to Ag and Li)", "isotope": "35Cl", "quadrupole_coupling_size_MHz": 13.0, "highest_NQR_line_MHz": 6.5}, "Cl2": {"Vzz_1e21_V_per_m2": -3.82, "asymmetry": 0.03, "Vzz_axis": "at 61° to its shortest bond (to Li)", "isotope": "35Cl", "quadrupole_coupling_size_MHz": 7.55, "highest_NQR_line_MHz": 3.78}}}, "ground_state": {"method": "r²SCAN+rVV10", "program": "dft", "energy_above_hull_meV_per_atom": 23, "magnetic_order": "none"}, "notes_on_the_results": {"notes": ["By Löwdin's projections, Cl1's p orbital along the axis of Vzz holds 1.84 electrons, and the two across it 1.87 each on average; Cl2's p orbital along the axis of Vzz holds 1.91 electrons, and the two across it 1.87 each on average. These counts move charge from anions to cations, so they compare only between sites with like neighbours, and to about 0.03 electron. In our tests an imbalance of under 0.2 electron followed the gradient poorly."]}, "run_times": {"this_property": ["r²SCAN+rVV10 single point with electric field gradients (12 atoms, 128 k-points): 22 s on 4 vCPUs (Intel Xeon).", "r²SCAN+rVV10 single point (12 atoms, 128 k-points): 25 s on 4 vCPUs (Intel Xeon).", "Together these used 3.1 vCPU-minutes."]}}